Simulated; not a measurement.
{"formula": "La2CoRuGe2", "space_group": "P-4m2", "property": "magnetocrystalline anisotropy and orbital moments", "method": {"name": "r²SCAN with spin–orbit coupling, in the projected form, by second variation, summed by tetrahedra", "program": "dft", "known_error": "On 20 ferromagnetic metals in our tests, given their measured structures and orders, it had the measured easy direction for 16 and the anisotropy constant within a factor of two for 10, but another order can reverse its sign. r²SCAN has no unique form for spins that can tilt. On 60 random magnets with small cells, in the DFT code but with smearing, older PAW data and coarser k-meshes, the spin–orbit part in its multicollinear form, which we trust less, differed from the projected form's by a median of 21%, and had the other sign for 6. In the projected form, second variation came within 10% of self-consistent runs for 56 of the 58 of those that had both."}, "notes": ["In the calculated order, spins are opposed in half of the Co–Co pairs at 4.21 Å and in all at 5.96 Å. The real crystal's pattern can be another.", "The anisotropy is for 0 K, and includes the dipolar energy. We haven't tested the orbital moments against measurements.", "The remaining notes are on the crystal's structure and ground state.", "r²SCAN puts the magnetic metals Cr, Fe and Co too low in energy beside many of their compounds, so one that has been made can seem unstable, most of all where that element is among its competing phases."], "caution": "The crystal's structure or ground state is in some doubt; see the notes after the results.", "values": {"anisotropy_constant_MJ_per_m3": 0.043, "anisotropy_energy_meV_per_magnetic_atom": 0.034, "easy_axis": "b", "hard_axis": "a", "direction_is_clear_of_the_k_point_error": true, "orbital_moments_μB": {"spins along b": {"La": -0.004, "Co": 0.023}, "spins along c": {"La": 0.0, "Co": 0.023}}}, "structure": {"cell": {"a": 4.212, "c": 7.21}, "sites": [["La", "2g", 0, 0.5, 0.3079], ["Co", "1a", 0, 0, 0], ["Ru", "1b", 0.5, 0.5, 0], ["Ge", "2g", 0, 0.5, 0.8204]], "relaxed_in": "r²SCAN", "starting_structure": "a calculated one from the Open Quantum Materials Database"}, "ground_state": {"method": "r²SCAN", "program": "dft", "energy_above_hull_meV_per_atom": 66, "magnetic_order": "antiferromagnetic", "kind_of_order_is_decided_in_this_method": false}, "notes_on_the_results": {"notes": ["Spin–orbit coupling is added to the collinear state by second variation. In r²SCAN the spin moments within atomic spheres are Co ±0.52 μB.", "The easiest direction is b. Spins along c cost 0.0340 meV per magnetic atom more, and along a, the hardest, 0.0486. The barrier between the first two is K = 0.043 MJ/m³, to within about 0.007 from the k-points and how they are summed. The order has less symmetry than the crystal, and this is for the domain whose spins are reversed by the shortest step along b and kept by that along a.", "In meV per magnetic atom, the energy along c less that along b is made of +0.0248 from spin–orbit coupling in second variation with smearing, +0.0096 from removing the smearing and −0.0004 from the dipolar fields between the atoms (without a sample's shape). Half the change in each element's spin–orbit energy is La +0.0016, Co −0.0027, Ru +0.0213, Ge +0.0043. That splits what two elements cause together equally between them, and would add up to the first part if second order were exact.", "Orbital moments are means over a site's atoms, projected on orthogonalised (Löwdin) atomic orbitals, in second variation, and positive where parallel to the atom's spin.", "The dipolar part is summed over the spin density of the run without spin–orbit coupling. It leaves out each atom's field on itself, taking an atom to be all the points that lie nearest to it. With touching spheres as the atoms, it would be −0.0002 meV per magnetic atom, in place of −0.0004.", "In its projected form, r²SCAN sees the spin density only along the direction that is being tested, so a tilt of the spins away from that direction has no exchange field.", "The moments in this calculation differ from the ground state's by up to 0.16 μB, so it may be in another electronic state, with another anisotropy.", "The finest k-mesh has 1,200 points. The directions' energies are summed on it by tetrahedra, which have no smearing but converge more slowly with the k-mesh. The density, the spin and orbital moments and the elements' shares have a Gaussian smearing of 0.1 eV. The PAW data and the cutoff, of 561 eV, are the defaults of the DFT code.", "The remaining notes are on the crystal's structure and ground state.", "The magnetic order is undecided, since the lowest states are too close to rank with confidence. Only some starts reach its moments, and DFT often gives such a metal moments that the real one lacks, so this one's may not be real."]}, "run_times": {"this_property": ["r²SCAN single point (12 atoms, 150 k-points, spin-polarised): 57 s on 8 vCPUs (Intel Xeon).", "NumPy and SciPy, dipolar sum over the spin density: 5 s on 8 vCPUs (Intel Xeon).", "r²SCAN single point with force-theorem magnetic anisotropy, continued from the converged state (12 atoms, 150 k-points, 1,200-point k-mesh for the non-self-consistent bands, spin-polarised): 5.2 min on 8 vCPUs (Intel Xeon).", "Together these used 49 vCPU-minutes."]}}